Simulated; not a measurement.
{"series": "A free film of a compound in the phase polar orthorhombic (Pca2₁) with (010) faces, 6 layers of cations thick, at its crystal's own lattice, with 1 × (HF taken up) on each face of the cell", "what_changes": "the compound", "about": "These values are gathered from the members' own records, and the series may have further members that aren't given here. A pair of members is compared in the methods that have both. The methods disagree on it if two put it in opposite orders, each by more than any stated margin, and it's otherwise too close to tell if one is within that margin. Signs are counted likewise. A percentage is null where the mean size is within the margin. Agreement between methods doesn't show that they're right.", "quantities": [{"quantity": "the mean surface energy of its two faces, against free HF at 0 K, in J/m²", "methods_and_checks": ["Single points, in VASP unless another code is named, on r²SCAN+rVV10 structures that the learned potential PET-MAD searched, at 0 K with static nuclei. One-shot HSE06 is HSE06's energy and levels on r²SCAN+rVV10's orbitals, without self-consistency. It hasn't been checked against measurements. A search with twice the effort, from another seed, found a lower form, by over 0.02 J/m², in 3 of 34 films with an ending or moved ions that keep their phase. The largest gain was 0.09 J/m², or 8% of their mean surface energy. The records give the forms so found, but a film with no such start may have missed as much."], "members": [{"member": "HfO2", "note": "The bare film that its change counts from is only metastable, 0.44 J/m² over one that has left the phase, in r²SCAN+rVV10.", "r²SCAN+rVV10": 0.749, "r²SCAN": 0.564, "PBEsol": 0.508, "LDA": 0.52, "one-shot HSE06": 0.525, "HSE06": 0.519}, {"member": "ZrO2", "note": "The bare film that its change counts from is only metastable, 0.37 J/m² over one that has left the phase, in r²SCAN+rVV10.", "r²SCAN+rVV10": 0.648, "r²SCAN": 0.479, "PBEsol": 0.424, "LDA": 0.442, "one-shot HSE06": 0.449, "HSE06": 0.444}, {"member": "Hf0.5Zr0.5O2", "note": "The bare film that its change counts from is only metastable, 0.40 J/m² over one that has left the phase, in r²SCAN+rVV10.", "r²SCAN+rVV10": 0.691, "r²SCAN": 0.515, "PBEsol": 0.465, "LDA": 0.481, "one-shot HSE06": 0.488, "HSE06": 0.484}], "agreement": {"margin": 0.02, "all methods": {"on_each_member's_sign": {"agree": 3, "disagree": 0}, "on_each_pair's_order": {"agree": 3, "disagree": 0}}, "r²SCAN against r²SCAN+rVV10": {"on_each_member's_sign": {"agree": 3, "disagree": 0}, "on_each_pair's_order": {"agree": 3, "disagree": 0}, "mean_difference": -0.177, "mean_absolute_difference_as_percent_of_the_mean_size": 25.4, "mean_absolute_difference_in_changes_between_members_as_percent_of_their_mean_size": 15.8}, "PBEsol against r²SCAN+rVV10": {"on_each_member's_sign": {"agree": 3, "disagree": 0}, "on_each_pair's_order": {"agree": 3, "disagree": 0}, "mean_difference": -0.23, "mean_absolute_difference_as_percent_of_the_mean_size": 33.1, "mean_absolute_difference_in_changes_between_members_as_percent_of_their_mean_size": 16.8}, "LDA against r²SCAN+rVV10": {"on_each_member's_sign": {"agree": 3, "disagree": 0}, "on_each_pair's_order": {"agree": 3, "disagree": 0}, "mean_difference": -0.215, "mean_absolute_difference_as_percent_of_the_mean_size": 30.9, "mean_absolute_difference_in_changes_between_members_as_percent_of_their_mean_size": 22.8}, "one-shot HSE06 against r²SCAN+rVV10": {"on_each_member's_sign": {"agree": 3, "disagree": 0}, "on_each_pair's_order": {"agree": 3, "disagree": 0}, "mean_difference": -0.209, "mean_absolute_difference_as_percent_of_the_mean_size": 30.0, "mean_absolute_difference_in_changes_between_members_as_percent_of_their_mean_size": 24.8}, "HSE06 against r²SCAN+rVV10": {"on_each_member's_sign": {"agree": 3, "disagree": 0}, "on_each_pair's_order": {"agree": 3, "disagree": 0}, "mean_difference": -0.214, "mean_absolute_difference_as_percent_of_the_mean_size": 30.7, "mean_absolute_difference_in_changes_between_members_as_percent_of_their_mean_size": 25.7}}}, {"quantity": "the film's energy over the compound's usual crystal, against free HF at 0 K, in meV per cation", "methods_and_checks": ["Single points, in VASP unless another code is named, on r²SCAN+rVV10 structures that the learned potential PET-MAD searched, at 0 K with static nuclei. One-shot HSE06 is HSE06's energy and levels on r²SCAN+rVV10's orbitals, without self-consistency. It hasn't been checked against measurements. A search with twice the effort, from another seed, found a lower form, by over 0.02 J/m², in 3 of 34 films with an ending or moved ions that keep their phase. The largest gain was 0.09 J/m², or 8% of their mean surface energy. The records give the forms so found, but a film with no such start may have missed as much."], "members": [{"member": "HfO2", "note": "The bare film that its change counts from is only metastable, 0.44 J/m² over one that has left the phase, in r²SCAN+rVV10.", "r²SCAN+rVV10": 249.8, "r²SCAN": 216.0, "PBEsol": 199.2, "LDA": 190.9, "one-shot HSE06": 215.7, "HSE06": 214.5}, {"member": "ZrO2", "note": "The bare film that its change counts from is only metastable, 0.37 J/m² over one that has left the phase, in r²SCAN+rVV10.", "r²SCAN+rVV10": 215.5, "r²SCAN": 183.4, "PBEsol": 170.6, "LDA": 163.3, "one-shot HSE06": 187.5, "HSE06": 186.6}, {"member": "Hf0.5Zr0.5O2", "note": "The bare film that its change counts from is only metastable, 0.40 J/m² over one that has left the phase, in r²SCAN+rVV10.", "r²SCAN+rVV10": 229.5, "r²SCAN": 197.0, "PBEsol": 183.7, "LDA": 176.3, "one-shot HSE06": 200.9, "HSE06": 200.1}], "agreement": {"margin": 3.0, "all methods": {"on_each_member's_sign": {"agree": 3, "disagree": 0}, "on_each_pair's_order": {"agree": 3, "disagree": 0}}, "r²SCAN against r²SCAN+rVV10": {"on_each_member's_sign": {"agree": 3, "disagree": 0}, "on_each_pair's_order": {"agree": 3, "disagree": 0}, "mean_difference": -32.8, "mean_absolute_difference_as_percent_of_the_mean_size": 14.2, "mean_absolute_difference_in_changes_between_members_as_percent_of_their_mean_size": 5.0}, "PBEsol against r²SCAN+rVV10": {"on_each_member's_sign": {"agree": 3, "disagree": 0}, "on_each_pair's_order": {"agree": 3, "disagree": 0}, "mean_difference": -47.1, "mean_absolute_difference_as_percent_of_the_mean_size": 20.3, "mean_absolute_difference_in_changes_between_members_as_percent_of_their_mean_size": 16.6}, "LDA against r²SCAN+rVV10": {"on_each_member's_sign": {"agree": 3, "disagree": 0}, "on_each_pair's_order": {"agree": 3, "disagree": 0}, "mean_difference": -54.8, "mean_absolute_difference_as_percent_of_the_mean_size": 23.6, "mean_absolute_difference_in_changes_between_members_as_percent_of_their_mean_size": 19.5}, "one-shot HSE06 against r²SCAN+rVV10": {"on_each_member's_sign": {"agree": 3, "disagree": 0}, "on_each_pair's_order": {"agree": 3, "disagree": 0}, "mean_difference": -30.2, "mean_absolute_difference_as_percent_of_the_mean_size": 13.1, "mean_absolute_difference_in_changes_between_members_as_percent_of_their_mean_size": 17.8}, "HSE06 against r²SCAN+rVV10": {"on_each_member's_sign": {"agree": 3, "disagree": 0}, "on_each_pair's_order": {"agree": 3, "disagree": 0}, "mean_difference": -31.2, "mean_absolute_difference_as_percent_of_the_mean_size": 13.5, "mean_absolute_difference_in_changes_between_members_as_percent_of_their_mean_size": 18.7}}}, {"quantity": "the film's gap, in eV", "methods_and_checks": ["Single points, in VASP unless another code is named, on r²SCAN+rVV10 structures that the learned potential PET-MAD searched, at 0 K with static nuclei. One-shot HSE06 is HSE06's energy and levels on r²SCAN+rVV10's orbitals, without self-consistency. The crystals' ionisation energies in HSE06, one-shot or self-consistent, against 9 from photoemission on oxides and GaN: 7% off on average (our mark is 10%), and 3 are too large in size; the changes between them are 71% off (mark 50%), and 24 of 27 go the right way. This missed our marks. A search with twice the effort, from another seed, found a lower form, by over 0.02 J/m², in 3 of 34 films with an ending or moved ions that keep their phase. The largest gain was 0.09 J/m², or 8% of their mean surface energy. The records give the forms so found, but a film with no such start may have missed as much. With hydrogen on the faces, the levels depend on which of several nearly tied arrangements is lowest. In 33 of our first 94 watered films with several forms, those within 0.1 eV of each other differed by over 0.5 eV in the vacuum's step, and by up to 1.9 eV, or 30% of an ionisation energy. One-shot gaps are wider than self-consistent ones by 10% in TiO2, 32% in CeO2, and within 5% of them in our other compounds that had both."], "members": [{"member": "HfO2", "note": "The bare film that its change counts from is only metastable, 0.44 J/m² over one that has left the phase, in r²SCAN+rVV10.", "r²SCAN+rVV10": 4.83, "one-shot HSE06": 6.12, "HSE06": 6.01}, {"member": "ZrO2", "note": "The bare film that its change counts from is only metastable, 0.37 J/m² over one that has left the phase, in r²SCAN+rVV10.", "r²SCAN+rVV10": 4.41, "one-shot HSE06": 5.66, "HSE06": 5.55}, {"member": "Hf0.5Zr0.5O2", "note": "The bare film that its change counts from is only metastable, 0.40 J/m² over one that has left the phase, in r²SCAN+rVV10.", "r²SCAN+rVV10": 4.53, "one-shot HSE06": 5.78, "HSE06": 5.68}], "agreement": {"margin": 0.05, "all methods": {"on_each_member's_sign": {"agree": 3, "disagree": 0}, "on_each_pair's_order": {"agree": 3, "disagree": 0}}, "one-shot HSE06 against r²SCAN+rVV10": {"on_each_member's_sign": {"agree": 3, "disagree": 0}, "on_each_pair's_order": {"agree": 3, "disagree": 0}, "mean_difference": 1.26, "mean_absolute_difference_as_percent_of_the_mean_size": 27.5, "mean_absolute_difference_in_changes_between_members_as_percent_of_their_mean_size": 9.5}, "HSE06 against r²SCAN+rVV10": {"on_each_member's_sign": {"agree": 3, "disagree": 0}, "on_each_pair's_order": {"agree": 3, "disagree": 0}, "mean_difference": 1.16, "mean_absolute_difference_as_percent_of_the_mean_size": 25.2, "mean_absolute_difference_in_changes_between_members_as_percent_of_their_mean_size": 9.5}}}, {"quantity": "the crystal's ionisation energy through the film's faces, as their mean, in eV", "methods_and_checks": ["Single points, in VASP unless another code is named, on r²SCAN+rVV10 structures that the learned potential PET-MAD searched, at 0 K with static nuclei. One-shot HSE06 is HSE06's energy and levels on r²SCAN+rVV10's orbitals, without self-consistency. The crystals' ionisation energies in HSE06, one-shot or self-consistent, against 9 from photoemission on oxides and GaN: 7% off on average (our mark is 10%), and 3 are too large in size; the changes between them are 71% off (mark 50%), and 24 of 27 go the right way. This missed our marks. A search with twice the effort, from another seed, found a lower form, by over 0.02 J/m², in 3 of 34 films with an ending or moved ions that keep their phase. The largest gain was 0.09 J/m², or 8% of their mean surface energy. The records give the forms so found, but a film with no such start may have missed as much. With hydrogen on the faces, the levels depend on which of several nearly tied arrangements is lowest. In 33 of our first 94 watered films with several forms, those within 0.1 eV of each other differed by over 0.5 eV in the vacuum's step, and by up to 1.9 eV, or 30% of an ionisation energy. One-shot gaps are wider than self-consistent ones by 10% in TiO2, 32% in CeO2, and within 5% of them in our other compounds that had both."], "members": [{"member": "HfO2", "note": "The bare film that its change counts from is only metastable, 0.44 J/m² over one that has left the phase, in r²SCAN+rVV10.", "r²SCAN+rVV10": 8.29, "one-shot HSE06": 9.05, "HSE06": 9.11}, {"member": "ZrO2", "note": "The bare film that its change counts from is only metastable, 0.37 J/m² over one that has left the phase, in r²SCAN+rVV10.", "r²SCAN+rVV10": 8.2, "one-shot HSE06": 8.95, "HSE06": 9.02}, {"member": "Hf0.5Zr0.5O2", "note": "The bare film that its change counts from is only metastable, 0.40 J/m² over one that has left the phase, in r²SCAN+rVV10.", "r²SCAN+rVV10": 8.15, "one-shot HSE06": 8.9, "HSE06": 8.95}], "agreement": {"margin": 0.05, "all methods": {"on_each_member's_sign": {"agree": 3, "disagree": 0}, "on_each_pair's_order": {"agree": 2, "disagree": 0, "too_close_to_tell": 1}}, "one-shot HSE06 against r²SCAN+rVV10": {"on_each_member's_sign": {"agree": 3, "disagree": 0}, "on_each_pair's_order": {"agree": 2, "disagree": 0, "too_close_to_tell": 1}, "mean_difference": 0.753, "mean_absolute_difference_as_percent_of_the_mean_size": 9.2, "mean_absolute_difference_in_changes_between_members_as_percent_of_their_mean_size": 7.1}, "HSE06 against r²SCAN+rVV10": {"on_each_member's_sign": {"agree": 3, "disagree": 0}, "on_each_pair's_order": {"agree": 2, "disagree": 0, "too_close_to_tell": 1}, "mean_difference": 0.813, "mean_absolute_difference_as_percent_of_the_mean_size": 9.9, "mean_absolute_difference_in_changes_between_members_as_percent_of_their_mean_size": 14.3}}}, {"quantity": "the energy of the change from the bare film, against free HF at 0 K, in eV for each (HF taken up)", "methods_and_checks": ["Single points, in VASP unless another code is named, on r²SCAN+rVV10 structures that the learned potential PET-MAD searched, at 0 K with static nuclei. One-shot HSE06 is HSE06's energy and levels on r²SCAN+rVV10's orbitals, without self-consistency. It hasn't been checked against measurements. A search with twice the effort, from another seed, found a lower form, by over 0.02 J/m², in 3 of 34 films with an ending or moved ions that keep their phase. The largest gain was 0.09 J/m², or 8% of their mean surface energy. The records give the forms so found, but a film with no such start may have missed as much."], "members": [{"member": "HfO2", "note": "The bare film that its change counts from is only metastable, 0.44 J/m² over one that has left the phase, in r²SCAN+rVV10.", "r²SCAN+rVV10": -2.598, "r²SCAN": -2.492, "PBEsol": -2.312, "LDA": -2.647, "one-shot HSE06": -2.314, "HSE06": -2.315}, {"member": "ZrO2", "note": "The bare film that its change counts from is only metastable, 0.37 J/m² over one that has left the phase, in r²SCAN+rVV10.", "r²SCAN+rVV10": -2.418, "r²SCAN": -2.316, "PBEsol": -2.15, "LDA": -2.489, "one-shot HSE06": -2.175, "HSE06": -2.177}, {"member": "Hf0.5Zr0.5O2", "note": "The bare film that its change counts from is only metastable, 0.40 J/m² over one that has left the phase, in r²SCAN+rVV10.", "r²SCAN+rVV10": -2.505, "r²SCAN": -2.397, "PBEsol": -2.221, "LDA": -2.558, "one-shot HSE06": -2.23, "HSE06": -2.23}], "agreement": {"margin": 0.03, "all methods": {"on_each_member's_sign": {"agree": 3, "disagree": 0}, "on_each_pair's_order": {"agree": 3, "disagree": 0}}, "r²SCAN against r²SCAN+rVV10": {"on_each_member's_sign": {"agree": 3, "disagree": 0}, "on_each_pair's_order": {"agree": 3, "disagree": 0}, "mean_difference": 0.105, "mean_absolute_difference_as_percent_of_the_mean_size": 4.2, "mean_absolute_difference_in_changes_between_members_as_percent_of_their_mean_size": 3.3}, "PBEsol against r²SCAN+rVV10": {"on_each_member's_sign": {"agree": 3, "disagree": 0}, "on_each_pair's_order": {"agree": 3, "disagree": 0}, "mean_difference": 0.279, "mean_absolute_difference_as_percent_of_the_mean_size": 11.1, "mean_absolute_difference_in_changes_between_members_as_percent_of_their_mean_size": 10.0}, "LDA against r²SCAN+rVV10": {"on_each_member's_sign": {"agree": 3, "disagree": 0}, "on_each_pair's_order": {"agree": 3, "disagree": 0}, "mean_difference": -0.0577, "mean_absolute_difference_as_percent_of_the_mean_size": 2.3, "mean_absolute_difference_in_changes_between_members_as_percent_of_their_mean_size": 12.2}, "one-shot HSE06 against r²SCAN+rVV10": {"on_each_member's_sign": {"agree": 3, "disagree": 0}, "on_each_pair's_order": {"agree": 3, "disagree": 0}, "mean_difference": 0.267, "mean_absolute_difference_as_percent_of_the_mean_size": 10.7, "mean_absolute_difference_in_changes_between_members_as_percent_of_their_mean_size": 22.8}, "HSE06 against r²SCAN+rVV10": {"on_each_member's_sign": {"agree": 3, "disagree": 0}, "on_each_pair's_order": {"agree": 3, "disagree": 0}, "mean_difference": 0.266, "mean_absolute_difference_as_percent_of_the_mean_size": 10.6, "mean_absolute_difference_in_changes_between_members_as_percent_of_their_mean_size": 23.3}}}, {"quantity": "the mean surface stress, in N/m", "methods_and_checks": ["Single points, in VASP unless another code is named, on r²SCAN+rVV10 structures that the learned potential PET-MAD searched, at 0 K with static nuclei. One-shot HSE06 is HSE06's energy and levels on r²SCAN+rVV10's orbitals, without self-consistency. It hasn't been checked against measurements. A search with twice the effort, from another seed, found a lower form, by over 0.02 J/m², in 3 of 34 films with an ending or moved ions that keep their phase. The largest gain was 0.09 J/m², or 8% of their mean surface energy. The records give the forms so found, but a film with no such start may have missed as much."], "members": [{"member": "HfO2", "note": "The bare film that its change counts from is only metastable, 0.44 J/m² over one that has left the phase, in r²SCAN+rVV10.", "r²SCAN+rVV10": -1.13}, {"member": "ZrO2", "note": "The bare film that its change counts from is only metastable, 0.37 J/m² over one that has left the phase, in r²SCAN+rVV10.", "r²SCAN+rVV10": -0.95}, {"member": "Hf0.5Zr0.5O2", "note": "The bare film that its change counts from is only metastable, 0.40 J/m² over one that has left the phase, in r²SCAN+rVV10.", "r²SCAN+rVV10": -0.9}]}, {"quantity": "the polar shift in the film's middle, as a percentage of the crystal's", "methods_and_checks": ["Single points, in VASP unless another code is named, on r²SCAN+rVV10 structures that the learned potential PET-MAD searched, at 0 K with static nuclei. One-shot HSE06 is HSE06's energy and levels on r²SCAN+rVV10's orbitals, without self-consistency. It hasn't been checked against measurements. A search with twice the effort, from another seed, found a lower form, by over 0.02 J/m², in 3 of 34 films with an ending or moved ions that keep their phase. The largest gain was 0.09 J/m², or 8% of their mean surface energy. The records give the forms so found, but a film with no such start may have missed as much. With hydrogen on the faces, the levels depend on which of several nearly tied arrangements is lowest. In 33 of our first 94 watered films with several forms, those within 0.1 eV of each other differed by over 0.5 eV in the vacuum's step, and by up to 1.9 eV, or 30% of an ionisation energy."], "members": [{"member": "HfO2", "note": "The bare film that its change counts from is only metastable, 0.44 J/m² over one that has left the phase, in r²SCAN+rVV10.", "r²SCAN+rVV10": 103.0}, {"member": "ZrO2", "note": "The bare film that its change counts from is only metastable, 0.37 J/m² over one that has left the phase, in r²SCAN+rVV10.", "r²SCAN+rVV10": 105.0}, {"member": "Hf0.5Zr0.5O2", "note": "The bare film that its change counts from is only metastable, 0.40 J/m² over one that has left the phase, in r²SCAN+rVV10.", "r²SCAN+rVV10": 104.0}]}]}